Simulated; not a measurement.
{"formula": "Ti3Pd2Al3", "space_group": "Pmmm", "property": "orbital make-up of the electronic states", "method": {"name": "r²SCAN, with Löwdin's projections of the states", "program": "our DFT code", "known_error": "In our tests on 61 crystals, our DFT code and VASP agreed within 0.05 eV on a centre and 1 point on a share nine times in ten, but another choice of orbitals often changes a share by 10 to 60% of itself, and typically moves a centre by 0.1 eV, or by 0.3 for an early metal's d and 0.7 for a metal's p."}, "notes": ["Our DFT code projects the states on free atoms' orbitals, made orthogonal by Löwdin's method, and our own script averages over energy, so counts and shares are approximate.", "A shell's centre is the mean energy of the middle 80% of its filled states, over all its element's atoms, and its marks are the means around their 10% and 90% points. Its count includes its share of the bonds, so a formally empty shell has one too.", "Energies are from the Fermi level, and states are counted down to −12 eV, or −17 for Ti 3d and Al 3p. A shell may have gaps between its marks, so its centre is a mean and needn't be a level. Weight in a distant band can pull a mark far out, and the centre too.", "Densities of states are of both spins, and are converged to about 5%, except beside narrow peaks and in dips. Those at the Fermi level are averaged over about 0.1 eV, so beside a steep edge they take in its tail.", "The rest of the states lies in shells that aren't named, such as most elements' outer s, or in no orbital, as between the atoms. Most metals' empty p shells aren't projected on, so their neighbours' counts and shares take in part of that weight.", "The remaining notes are on the crystal's structure and ground state.", "r²SCAN can give a metal moments that are too large, or that the real one lacks, and can choose the wrong order."], "values": {"filled_shells": {"Ti 3d": {"electrons_per_atom": 2.9, "centre_eV": -1.68, "lower_mark_eV": -4.5, "upper_mark_eV": -0.3}, "Pd 4d": {"electrons_per_atom": 9.2, "centre_eV": -3.83, "lower_mark_eV": -5.0, "upper_mark_eV": -2.1}, "Al 3p": {"electrons_per_atom": 2.4, "centre_eV": -3.14, "lower_mark_eV": -6.5, "upper_mark_eV": -0.7}}, "states_at_the_fermi_level_per_eV_per_atom": 0.54, "mean_states_per_eV_per_atom_in_ranges_from_the_fermi_level": {"−1.5 to 0 eV": 0.69, "−0.3 to 0 eV": 0.58, "0 to 0.3 eV": 0.61, "0 to 1.5 eV": 0.69}, "shares_at_the_fermi_level_percent": {"Ti 3d": 67, "Al 3p": 13, "Pd 4d": 10, "the rest": 9}, "states_at_the_fermi_level_per_eV_per_atom_of_its_element": {"Ti 3d": 0.96, "Pd 4d": 0.22, "Al 3p": 0.19}}, "structure": {"cell": {"a": 4.052, "b": 4.097, "c": 7.446}, "sites": [["Ti", "1a", 0, 0, 0], ["Ti", "2s", 0.5, 0, 0.2469], ["Pd", "2r", 0, 0.5, 0.2598], ["Al", "1c", 0, 0, 0.5], ["Al", "1f", 0.5, 0.5, 0], ["Al", "1h", 0.5, 0.5, 0.5]], "relaxed_in": "r²SCAN", "starting_structure": "a calculated one from the Alexandria database"}, "ground_state": {"method": "r²SCAN", "program": "our DFT code", "energy_above_hull_meV_per_atom": 37, "magnetic_order": "antiferromagnetic"}, "notes_on_the_results": {"notes": ["Within 1.5 eV of the Fermi level the density of states, per eV and atom and averaged over about 0.1 eV, is highest (0.99) at the upper end of that range. Within 1.5 eV of the Fermi level it is lowest (0.49) at +0.40 eV."]}, "run_times": {"this_property": ["Our DFT code, r²SCAN single point with density of states (16 atoms, 225 k-points, 1,296-point k-mesh for the density of states, spin-polarised): 2.3 min on 16 vCPUs (Intel Xeon)."]}}